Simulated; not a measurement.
{"formula": "CaPS4", "space_group": "P-1", "property": "spin–orbit splittings at the band edges", "method": {"name": "r²SCAN with spin–orbit coupling", "program": "dft", "known_error": "In our tests on 11 semiconductors with no atom heavier than tellurium, r²SCAN's split-off energies were typically 5% under the measured ones (in Carrier and Wei, arXiv:cond-mat/0403409), while its gaps are usually too narrow, and its spin splittings have had only one test against measurement (Sakano et al., arXiv:1205.3005)."}, "notes": ["The bands, and so the gap, were made self-consistent with spin–orbit coupling, with no atom moved.", "The crystal has an inversion, which with time reversal keeps every level twofold, so no band's spins are split.", "Coordinates of k are in the reciprocal axes of the conventional cell.", "The remaining notes are on the crystal's structure and ground state.", "The gap in r²SCAN+rVV10 is typically 20 to 30% too narrow, by our tests."], "caution": "The crystal's structure or ground state is in some doubt; see the notes after the results.", "structure": {"cell": {"a": 6.355, "b": 6.76, "c": 7.559, "alpha": 95.67, "beta": 90.94, "gamma": 112.09}, "sites": [["Ca", "2i", 0.017, 0.2413, 0.3441], ["P", "2i", 0.1547, 0.824, 0.2344], ["S", "2i", 0.1424, 0.6367, 0.9807], ["S", "2i", 0.166, 0.2133, 0.7016], ["S", "2i", 0.2917, 0.6925, 0.4119], ["S", "2i", 0.3504, 0.1186, 0.1847]], "relaxed_in": "r²SCAN+rVV10", "starting_structure": "a calculated one from the Alexandria database"}, "values": {"r²SCAN_gap_without_the_coupling_eV": 2.68, "r²SCAN_gap_with_the_coupling_eV": 2.68, "valence_top_at": "zone-boundary point k = (0.5, 0, −0.5)", "conduction_bottom_at": "zone-boundary point k = (0.5, 0, 0)", "valence_spin_splitting_meV": 0, "valence_spin_splitting_coefficient_α_eV_Å": 0, "conduction_spin_splitting_meV": 0, "conduction_spin_splitting_coefficient_α_eV_Å": 0}, "ground_state": {"method": "r²SCAN+rVV10", "program": "dft", "energy_above_hull_meV_per_atom": 85, "magnetic_order": "none"}, "notes_on_the_results": {"notes": ["Without the coupling, neither edge is a threefold level that lies clear of the other bands, so no split-off energy is given.", "The remaining notes are on the crystal's structure and ground state.", "The crystal's relaxation moved far from the starting structure."]}, "run_times": {"this_property": ["r²SCAN single point (12 atoms, 40 k-points): 9 s on 4 vCPUs (AMD EPYC).", "r²SCAN single point (12 atoms, 144 k-points): 9 s on 16 vCPUs (AMD EPYC).", "r²SCAN single point with band energies, 3 runs (12 atoms, 40 k-points): from 9 s (bands at 45 k-points) to 14 s (bands at 126 k-points) on 16 vCPUs (AMD EPYC), summing to 35 s.", "r²SCAN+SOC single point with band energies (12 atoms, 40 k-points, with a search for the band edges over many further k-points): 12 s on 16 vCPUs (AMD EPYC).", "Together these used 16 vCPU-minutes."]}}